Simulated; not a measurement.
{"formula": "LaMgSn", "space_group": "P6_3/mmc", "property": "Mössbauer parameters", "of": {"nucleus": "119Sn"}, "method": {"name": "r²SCAN", "program": "dft", "known_error": "In our tests its isomer shifts missed 27 measured ones by 0.12 mm/s on average, and its splittings were typically a quarter off, and too large for tin(II)."}, "notes": ["The parameters are for atoms at rest. Velocities are for the γ ray of 23.87 keV. The splitting has the sign of eQVzz, for the excited level's tabulated quadrupole moment Q of −132 mb (Stone, IAEA, INDC(NDS)-0833, 2021).", "The isomer shift is against CaSnO₃ or SnO₂, from the density at the nucleus by a straight line that is fitted to the measured shifts of 27 sites. How well it ranks similar crystals hasn't been tested.", "Spin–orbit coupling is left out, which can move the gradients at and beside Sn. In our tests it moved some heavy elements' by next to nothing, and Bi's in Bi₂Se₃ by over half."], "structure": {"cell": {"a": 4.833, "c": 17.053}, "sites": [["La", "2a", 0, 0, 0], ["La", "2b", 0, 0, 0.25], ["Mg", "4f", "1/3", "2/3", 0.1461], ["Sn", "4f", "1/3", "2/3", 0.6142]], "relaxed_in": "r²SCAN", "starting_structure": "a calculated one from the Alexandria database"}, "values": {"sites": {"Sn": {"isomer_shift_mm_per_s": 1.78, "quadrupole_splitting_mm_per_s": -0.06, "Vzz_1e21_V_per_m2": 0.73, "asymmetry": 0, "Vzz_axis": "along c"}}}, "ground_state": {"method": "r²SCAN", "program": "dft", "energy_above_hull_meV_per_atom": 19, "magnetic_order": "none"}, "notes_on_the_results": {"notes": ["By Löwdin's projections, Sn's valence shell holds 1.49 s and 3.65 p electrons, of which the p orbital along the axis of Vzz holds 1.19 electrons, and the two across it 1.23 each on average. These counts move charge from anions to cations, so they compare only between sites with like neighbours, and to about 0.03 electron. In our tests an imbalance of under 0.2 electron followed the gradient poorly. In a few test crystals an s electron was worth about +3.6 mm/s of shift, and a p electron −0.4.", "The remaining notes are on the crystal's structure and ground state.", "The crystal lies 19 meV per atom above another structure of this formula, one built by analogy with a form of PrMgSn, in space group I4/mmm."]}, "run_times": {"this_property": ["r²SCAN single point with electric field gradients (12 atoms, 676 k-points): 6 s on 16 vCPUs (AMD EPYC).", "r²SCAN single point with electric field gradients (12 atoms, 300 k-points): 23 s on 4 vCPUs (Intel Xeon).", "r²SCAN single point (12 atoms, 300 k-points): 33 s on 4 vCPUs (Intel Xeon).", "Together these used 5.3 vCPU-minutes."]}}